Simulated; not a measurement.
{"series": "A molecule breaks one of a surface atom's bonds (the etchant: COF₂; the proton's relay: none; the surface: β-Si₃N₄(0001) with 6.0 NH₂ and 6.0 NH per nm²; the site: 1; the atom's end groups at first: F; the kind of bond: one to the solid; the earlier steps' gas: HF)", "what_changes": "the number of earlier steps on that atom", "about": "These values are gathered from the members' own records, and the series may have further members that aren't given here. A pair of members is compared in the methods that have both. The methods disagree on it if two put it in opposite orders, each by more than any stated margin, and it's otherwise too close to tell if one is within that margin. Signs are counted likewise. A percentage is null where the mean size is within the margin. Agreement between methods doesn't show that they're right.", "quantities": [{"quantity": "the barrier from the lowest earlier minimum on the surface to the saddle, in eV", "methods_and_checks": [{"for": ["1, (*N)₂SiF₂, bond to *N (a back bond)"], "about": "Plane-wave PAW DFT on slabs in VASP 6.6.1, with no zero-point terms. A learned potential proposed the structures, r²SCAN+rVV10 converged them, and any other method is a single point on those. Where 17 saddles from the same search were set against experiments, mostly for small molecules on silicon and metals, r²SCAN+rVV10's energy from the gas was off by 0.38 eV on average (70% of their mean size), and too low in 16. Against seven measured activation energies of eliminations from silanes, halodisilanes and germanes in the gas, r²SCAN+rVV10 with zero-point terms was off by 0.18 eV on average (8%), and missed our mark on the changes between like reactions (0.28 eV off, or about 100% of their mean size). On those molecules ωB97M-V (7%) and CCSD(T) (5%) met our marks. The highest step of one atom's removal didn't predict the measured activation energies of eight whole etches of Si and SiO₂, and missed our mark. Three of those, all by halogens or their atoms, had a stage for which no path to a stable product was found, and the other five were off by 0.8 eV on average (about 80%). These checks, and any counts of repeated searches, are from calculations in our DFT code, another code. The quickest 26 of 28 steps that were searched afresh in both codes had the same sort of outcome, though in one a search found only a part of the path. Their r²SCAN+rVV10 barriers and other energies differed by a mean 0.018 eV (under 2%), and by at most 0.05 eV but for two reaction energies (0.13 and 0.28 eV), whose searches probably found different products. The other 2 weren't compared. RPBE has no dispersion term, so can put a state that dispersion binds, as it does a large adsorbed molecule, far too high. The methods' agreement is therefore also counted without it."}, {"for": ["2, (*N)SiF₃, bond to *N (a back bond)"], "about": "Plane-wave PAW DFT on slabs in VASP 6.6.1, with no zero-point terms. A learned potential proposed the structures, r²SCAN+rVV10 converged them, and any other method is a single point on those. Where 17 saddles from the same search were set against experiments, mostly for small molecules on silicon and metals, r²SCAN+rVV10's energy from the gas was off by 0.38 eV on average (70% of their mean size), and too low in 16. Against seven measured activation energies of eliminations from silanes, halodisilanes and germanes in the gas, r²SCAN+rVV10 with zero-point terms was off by 0.18 eV on average (8%), and missed our mark on the changes between like reactions (0.28 eV off, or about 100% of their mean size). On those molecules ωB97M-V (7%) and CCSD(T) (5%) met our marks. The highest step of one atom's removal didn't predict the measured activation energies of eight whole etches of Si and SiO₂, and missed our mark. Three of those, all by halogens or their atoms, had a stage for which no path to a stable product was found, and the other five were off by 0.8 eV on average (about 80%). These checks, and any counts of repeated searches, are from calculations in our DFT code, another code. The quickest 26 of 28 steps that were searched afresh in both codes had the same sort of outcome, though in one a search found only a part of the path. Their r²SCAN+rVV10 barriers and other energies differed by a mean 0.018 eV (under 2%), and by at most 0.05 eV but for two reaction energies (0.13 and 0.28 eV), whose searches probably found different products. The other 2 weren't compared. RPBE has no dispersion term, so can put a state that dispersion binds, as it does a large adsorbed molecule, far too high. The methods' agreement is therefore also counted without it. A value “on a cluster” is a hybrid's on the slab, corrected to the named method on a cluster that is cut from it, and so isn't independent of that hybrid's."}], "members": [{"member": "1, (*N)₂SiF₂, bond to *N (a back bond)", "note": "Its own record lists a doubt.", "r²SCAN+rVV10": 1.14, "HSE06-D3(BJ)": 1.42, "rev-vdW-DF2": 1.14, "RPBE": 1.91}, {"member": "2, (*N)SiF₃, bond to *N (a back bond)", "note": "Its own record lists a doubt. Its path starts after some of the surface's atoms have changed their bonds, whose barrier wasn't calculated. It counts from a form of the surface 0.11 eV below the prepared one. DFT also followed a path whose top lies 0.59 eV lower. It was passed over for a side reaction or for its product, so there may be an easier way.", "r²SCAN+rVV10": 2.35, "HSE06-D3(BJ)": 2.66, "rev-vdW-DF2": 2.27, "RPBE": 2.66, "ωB97M-V on a cluster": 2.64}], "agreement": {"margin": 0.03, "all methods but RPBE and ωB97M-V on a cluster": {"on_each_member's_sign": {"agree": 2, "disagree": 0}, "on_each_pair's_order": {"agree": 1, "disagree": 0}}, "all methods": {"on_each_member's_sign": {"agree": 2, "disagree": 0}, "on_each_pair's_order": {"agree": 1, "disagree": 0}}, "HSE06-D3(BJ) against r²SCAN+rVV10": {"on_each_member's_sign": {"agree": 2, "disagree": 0}, "on_each_pair's_order": {"agree": 1, "disagree": 0}, "mean_difference": 0.295, "mean_absolute_difference_as_percent_of_the_mean_size": 16.9, "mean_absolute_difference_in_changes_between_members_as_percent_of_their_mean_size": 2.5}, "rev-vdW-DF2 against r²SCAN+rVV10": {"on_each_member's_sign": {"agree": 2, "disagree": 0}, "on_each_pair's_order": {"agree": 1, "disagree": 0}, "mean_difference": -0.04, "mean_absolute_difference_as_percent_of_the_mean_size": 2.3, "mean_absolute_difference_in_changes_between_members_as_percent_of_their_mean_size": 6.6}, "RPBE against r²SCAN+rVV10": {"on_each_member's_sign": {"agree": 2, "disagree": 0}, "on_each_pair's_order": {"agree": 1, "disagree": 0}, "mean_difference": 0.54, "mean_absolute_difference_as_percent_of_the_mean_size": 30.9, "mean_absolute_difference_in_changes_between_members_as_percent_of_their_mean_size": 38.0}}}, {"quantity": "the largest rise on the whole way from the reactants to the products, any desorption included, in eV", "methods_and_checks": [{"for": ["1, (*N)₂SiF₂, bond to *N (a back bond)"], "about": "Plane-wave PAW DFT on slabs in VASP 6.6.1, with no zero-point terms. A learned potential proposed the structures, r²SCAN+rVV10 converged them, and any other method is a single point on those. Where 17 saddles from the same search were set against experiments, mostly for small molecules on silicon and metals, r²SCAN+rVV10's energy from the gas was off by 0.38 eV on average (70% of their mean size), and too low in 16. Against seven measured activation energies of eliminations from silanes, halodisilanes and germanes in the gas, r²SCAN+rVV10 with zero-point terms was off by 0.18 eV on average (8%), and missed our mark on the changes between like reactions (0.28 eV off, or about 100% of their mean size). On those molecules ωB97M-V (7%) and CCSD(T) (5%) met our marks. The highest step of one atom's removal didn't predict the measured activation energies of eight whole etches of Si and SiO₂, and missed our mark. Three of those, all by halogens or their atoms, had a stage for which no path to a stable product was found, and the other five were off by 0.8 eV on average (about 80%). These checks, and any counts of repeated searches, are from calculations in our DFT code, another code. The quickest 26 of 28 steps that were searched afresh in both codes had the same sort of outcome, though in one a search found only a part of the path. Their r²SCAN+rVV10 barriers and other energies differed by a mean 0.018 eV (under 2%), and by at most 0.05 eV but for two reaction energies (0.13 and 0.28 eV), whose searches probably found different products. The other 2 weren't compared. RPBE has no dispersion term, so can put a state that dispersion binds, as it does a large adsorbed molecule, far too high. The methods' agreement is therefore also counted without it."}, {"for": ["2, (*N)SiF₃, bond to *N (a back bond)"], "about": "Plane-wave PAW DFT on slabs in VASP 6.6.1, with no zero-point terms. A learned potential proposed the structures, r²SCAN+rVV10 converged them, and any other method is a single point on those. Where 17 saddles from the same search were set against experiments, mostly for small molecules on silicon and metals, r²SCAN+rVV10's energy from the gas was off by 0.38 eV on average (70% of their mean size), and too low in 16. Against seven measured activation energies of eliminations from silanes, halodisilanes and germanes in the gas, r²SCAN+rVV10 with zero-point terms was off by 0.18 eV on average (8%), and missed our mark on the changes between like reactions (0.28 eV off, or about 100% of their mean size). On those molecules ωB97M-V (7%) and CCSD(T) (5%) met our marks. The highest step of one atom's removal didn't predict the measured activation energies of eight whole etches of Si and SiO₂, and missed our mark. Three of those, all by halogens or their atoms, had a stage for which no path to a stable product was found, and the other five were off by 0.8 eV on average (about 80%). These checks, and any counts of repeated searches, are from calculations in our DFT code, another code. The quickest 26 of 28 steps that were searched afresh in both codes had the same sort of outcome, though in one a search found only a part of the path. Their r²SCAN+rVV10 barriers and other energies differed by a mean 0.018 eV (under 2%), and by at most 0.05 eV but for two reaction energies (0.13 and 0.28 eV), whose searches probably found different products. The other 2 weren't compared. RPBE has no dispersion term, so can put a state that dispersion binds, as it does a large adsorbed molecule, far too high. The methods' agreement is therefore also counted without it. A value “on a cluster” is a hybrid's on the slab, corrected to the named method on a cluster that is cut from it, and so isn't independent of that hybrid's."}], "members": [{"member": "1, (*N)₂SiF₂, bond to *N (a back bond)", "note": "Its own record lists a doubt.", "r²SCAN+rVV10": 1.14, "HSE06-D3(BJ)": 1.42, "rev-vdW-DF2": 1.14, "RPBE": 1.91}, {"member": "2, (*N)SiF₃, bond to *N (a back bond)", "note": "Its own record lists a doubt. Its path starts after some of the surface's atoms have changed their bonds, whose barrier wasn't calculated. It counts from a form of the surface 0.11 eV below the prepared one.", "r²SCAN+rVV10": 2.35, "HSE06-D3(BJ)": 2.66, "rev-vdW-DF2": 2.27, "RPBE": 2.74, "ωB97M-V on a cluster": 2.64}], "agreement": {"margin": 0.03, "all methods but RPBE and ωB97M-V on a cluster": {"on_each_member's_sign": {"agree": 2, "disagree": 0}, "on_each_pair's_order": {"agree": 1, "disagree": 0}}, "all methods": {"on_each_member's_sign": {"agree": 2, "disagree": 0}, "on_each_pair's_order": {"agree": 1, "disagree": 0}}, "HSE06-D3(BJ) against r²SCAN+rVV10": {"on_each_member's_sign": {"agree": 2, "disagree": 0}, "on_each_pair's_order": {"agree": 1, "disagree": 0}, "mean_difference": 0.295, "mean_absolute_difference_as_percent_of_the_mean_size": 16.9, "mean_absolute_difference_in_changes_between_members_as_percent_of_their_mean_size": 2.5}, "rev-vdW-DF2 against r²SCAN+rVV10": {"on_each_member's_sign": {"agree": 2, "disagree": 0}, "on_each_pair's_order": {"agree": 1, "disagree": 0}, "mean_difference": -0.04, "mean_absolute_difference_as_percent_of_the_mean_size": 2.3, "mean_absolute_difference_in_changes_between_members_as_percent_of_their_mean_size": 6.6}, "RPBE against r²SCAN+rVV10": {"on_each_member's_sign": {"agree": 2, "disagree": 0}, "on_each_pair's_order": {"agree": 1, "disagree": 0}, "mean_difference": 0.58, "mean_absolute_difference_as_percent_of_the_mean_size": 33.2, "mean_absolute_difference_in_changes_between_members_as_percent_of_their_mean_size": 31.4}}}, {"quantity": "the saddle's energy from the gas, in eV", "methods_and_checks": [{"for": ["1, (*N)₂SiF₂, bond to *N (a back bond)"], "about": "Plane-wave PAW DFT on slabs in VASP 6.6.1, with no zero-point terms. A learned potential proposed the structures, r²SCAN+rVV10 converged them, and any other method is a single point on those. Where 17 saddles from the same search were set against experiments, mostly for small molecules on silicon and metals, r²SCAN+rVV10's energy from the gas was off by 0.38 eV on average (70% of their mean size), and too low in 16. Against seven measured activation energies of eliminations from silanes, halodisilanes and germanes in the gas, r²SCAN+rVV10 with zero-point terms was off by 0.18 eV on average (8%), and missed our mark on the changes between like reactions (0.28 eV off, or about 100% of their mean size). On those molecules ωB97M-V (7%) and CCSD(T) (5%) met our marks. The highest step of one atom's removal didn't predict the measured activation energies of eight whole etches of Si and SiO₂, and missed our mark. Three of those, all by halogens or their atoms, had a stage for which no path to a stable product was found, and the other five were off by 0.8 eV on average (about 80%). These checks, and any counts of repeated searches, are from calculations in our DFT code, another code. The quickest 26 of 28 steps that were searched afresh in both codes had the same sort of outcome, though in one a search found only a part of the path. Their r²SCAN+rVV10 barriers and other energies differed by a mean 0.018 eV (under 2%), and by at most 0.05 eV but for two reaction energies (0.13 and 0.28 eV), whose searches probably found different products. The other 2 weren't compared. RPBE has no dispersion term, so can put a state that dispersion binds, as it does a large adsorbed molecule, far too high. The methods' agreement is therefore also counted without it."}, {"for": ["2, (*N)SiF₃, bond to *N (a back bond)"], "about": "Plane-wave PAW DFT on slabs in VASP 6.6.1, with no zero-point terms. A learned potential proposed the structures, r²SCAN+rVV10 converged them, and any other method is a single point on those. Where 17 saddles from the same search were set against experiments, mostly for small molecules on silicon and metals, r²SCAN+rVV10's energy from the gas was off by 0.38 eV on average (70% of their mean size), and too low in 16. Against seven measured activation energies of eliminations from silanes, halodisilanes and germanes in the gas, r²SCAN+rVV10 with zero-point terms was off by 0.18 eV on average (8%), and missed our mark on the changes between like reactions (0.28 eV off, or about 100% of their mean size). On those molecules ωB97M-V (7%) and CCSD(T) (5%) met our marks. The highest step of one atom's removal didn't predict the measured activation energies of eight whole etches of Si and SiO₂, and missed our mark. Three of those, all by halogens or their atoms, had a stage for which no path to a stable product was found, and the other five were off by 0.8 eV on average (about 80%). These checks, and any counts of repeated searches, are from calculations in our DFT code, another code. The quickest 26 of 28 steps that were searched afresh in both codes had the same sort of outcome, though in one a search found only a part of the path. Their r²SCAN+rVV10 barriers and other energies differed by a mean 0.018 eV (under 2%), and by at most 0.05 eV but for two reaction energies (0.13 and 0.28 eV), whose searches probably found different products. The other 2 weren't compared. RPBE has no dispersion term, so can put a state that dispersion binds, as it does a large adsorbed molecule, far too high. The methods' agreement is therefore also counted without it. A value “on a cluster” is a hybrid's on the slab, corrected to the named method on a cluster that is cut from it, and so isn't independent of that hybrid's."}], "members": [{"member": "1, (*N)₂SiF₂, bond to *N (a back bond)", "note": "Its own record lists a doubt.", "r²SCAN+rVV10": 0.66, "HSE06-D3(BJ)": 1.03, "rev-vdW-DF2": 0.74, "RPBE": 1.9}, {"member": "2, (*N)SiF₃, bond to *N (a back bond)", "note": "Its own record lists a doubt. Its path starts after some of the surface's atoms have changed their bonds, whose barrier wasn't calculated. It counts from a form of the surface 0.11 eV below the prepared one.", "r²SCAN+rVV10": 1.89, "HSE06-D3(BJ)": 2.3, "rev-vdW-DF2": 1.92, "RPBE": 2.74, "ωB97M-V on a cluster": 2.24}], "agreement": {"margin": 0.03, "all methods but RPBE and ωB97M-V on a cluster": {"on_each_member's_sign": {"agree": 2, "disagree": 0}, "on_each_pair's_order": {"agree": 1, "disagree": 0}}, "all methods": {"on_each_member's_sign": {"agree": 2, "disagree": 0}, "on_each_pair's_order": {"agree": 1, "disagree": 0}}, "HSE06-D3(BJ) against r²SCAN+rVV10": {"on_each_member's_sign": {"agree": 2, "disagree": 0}, "on_each_pair's_order": {"agree": 1, "disagree": 0}, "mean_difference": 0.39, "mean_absolute_difference_as_percent_of_the_mean_size": 30.6, "mean_absolute_difference_in_changes_between_members_as_percent_of_their_mean_size": 3.3}, "rev-vdW-DF2 against r²SCAN+rVV10": {"on_each_member's_sign": {"agree": 2, "disagree": 0}, "on_each_pair's_order": {"agree": 1, "disagree": 0}, "mean_difference": 0.055, "mean_absolute_difference_as_percent_of_the_mean_size": 4.3, "mean_absolute_difference_in_changes_between_members_as_percent_of_their_mean_size": 4.1}, "RPBE against r²SCAN+rVV10": {"on_each_member's_sign": {"agree": 2, "disagree": 0}, "on_each_pair's_order": {"agree": 1, "disagree": 0}, "mean_difference": 1.04, "mean_absolute_difference_as_percent_of_the_mean_size": 82.0, "mean_absolute_difference_in_changes_between_members_as_percent_of_their_mean_size": 31.7}}}, {"quantity": "the adsorption energy, in eV", "methods_and_checks": [{"for": ["1, (*N)₂SiF₂, bond to *N (a back bond)"], "about": "Plane-wave PAW DFT on slabs in VASP 6.6.1, with no zero-point terms. A learned potential proposed the structures, r²SCAN+rVV10 converged them, and any other method is a single point on those. Where 17 saddles from the same search were set against experiments, mostly for small molecules on silicon and metals, r²SCAN+rVV10's energy from the gas was off by 0.38 eV on average (70% of their mean size), and too low in 16. Against seven measured activation energies of eliminations from silanes, halodisilanes and germanes in the gas, r²SCAN+rVV10 with zero-point terms was off by 0.18 eV on average (8%), and missed our mark on the changes between like reactions (0.28 eV off, or about 100% of their mean size). On those molecules ωB97M-V (7%) and CCSD(T) (5%) met our marks. The highest step of one atom's removal didn't predict the measured activation energies of eight whole etches of Si and SiO₂, and missed our mark. Three of those, all by halogens or their atoms, had a stage for which no path to a stable product was found, and the other five were off by 0.8 eV on average (about 80%). These checks, and any counts of repeated searches, are from calculations in our DFT code, another code. The quickest 26 of 28 steps that were searched afresh in both codes had the same sort of outcome, though in one a search found only a part of the path. Their r²SCAN+rVV10 barriers and other energies differed by a mean 0.018 eV (under 2%), and by at most 0.05 eV but for two reaction energies (0.13 and 0.28 eV), whose searches probably found different products. The other 2 weren't compared. RPBE has no dispersion term, so can put a state that dispersion binds, as it does a large adsorbed molecule, far too high. The methods' agreement is therefore also counted without it."}, {"for": ["2, (*N)SiF₃, bond to *N (a back bond)"], "about": "Plane-wave PAW DFT on slabs in VASP 6.6.1, with no zero-point terms. A learned potential proposed the structures, r²SCAN+rVV10 converged them, and any other method is a single point on those. Where 17 saddles from the same search were set against experiments, mostly for small molecules on silicon and metals, r²SCAN+rVV10's energy from the gas was off by 0.38 eV on average (70% of their mean size), and too low in 16. Against seven measured activation energies of eliminations from silanes, halodisilanes and germanes in the gas, r²SCAN+rVV10 with zero-point terms was off by 0.18 eV on average (8%), and missed our mark on the changes between like reactions (0.28 eV off, or about 100% of their mean size). On those molecules ωB97M-V (7%) and CCSD(T) (5%) met our marks. The highest step of one atom's removal didn't predict the measured activation energies of eight whole etches of Si and SiO₂, and missed our mark. Three of those, all by halogens or their atoms, had a stage for which no path to a stable product was found, and the other five were off by 0.8 eV on average (about 80%). These checks, and any counts of repeated searches, are from calculations in our DFT code, another code. The quickest 26 of 28 steps that were searched afresh in both codes had the same sort of outcome, though in one a search found only a part of the path. Their r²SCAN+rVV10 barriers and other energies differed by a mean 0.018 eV (under 2%), and by at most 0.05 eV but for two reaction energies (0.13 and 0.28 eV), whose searches probably found different products. The other 2 weren't compared. RPBE has no dispersion term, so can put a state that dispersion binds, as it does a large adsorbed molecule, far too high. The methods' agreement is therefore also counted without it. A value “on a cluster” is a hybrid's on the slab, corrected to the named method on a cluster that is cut from it, and so isn't independent of that hybrid's."}], "members": [{"member": "1, (*N)₂SiF₂, bond to *N (a back bond)", "note": "Its own record lists a doubt.", "r²SCAN+rVV10": -0.48, "HSE06-D3(BJ)": -0.4, "rev-vdW-DF2": -0.4, "RPBE": -0.01}, {"member": "2, (*N)SiF₃, bond to *N (a back bond)", "note": "Its own record lists a doubt. Its path starts after some of the surface's atoms have changed their bonds, whose barrier wasn't calculated. It counts from a form of the surface 0.11 eV below the prepared one.", "r²SCAN+rVV10": -0.46, "HSE06-D3(BJ)": -0.36, "rev-vdW-DF2": -0.35, "RPBE": 0.08, "ωB97M-V on a cluster": -0.4}], "agreement": {"margin": 0.03, "all methods but RPBE and ωB97M-V on a cluster": {"on_each_member's_sign": {"agree": 2, "disagree": 0}, "on_each_pair's_order": {"agree": 0, "disagree": 0, "too_close_to_tell": 1}}, "all methods": {"on_each_member's_sign": {"agree": 0, "disagree": 1, "too_close_to_tell": 1}, "on_each_pair's_order": {"agree": 0, "disagree": 0, "too_close_to_tell": 1}}, "HSE06-D3(BJ) against r²SCAN+rVV10": {"on_each_member's_sign": {"agree": 2, "disagree": 0}, "on_each_pair's_order": {"agree": 0, "disagree": 0, "too_close_to_tell": 1}, "mean_difference": 0.09, "mean_absolute_difference_as_percent_of_the_mean_size": 19.1, "mean_absolute_difference_in_changes_between_members_as_percent_of_their_mean_size": null}, "rev-vdW-DF2 against r²SCAN+rVV10": {"on_each_member's_sign": {"agree": 2, "disagree": 0}, "on_each_pair's_order": {"agree": 0, "disagree": 0, "too_close_to_tell": 1}, "mean_difference": 0.095, "mean_absolute_difference_as_percent_of_the_mean_size": 20.2, "mean_absolute_difference_in_changes_between_members_as_percent_of_their_mean_size": null}, "RPBE against r²SCAN+rVV10": {"on_each_member's_sign": {"agree": 0, "disagree": 1, "too_close_to_tell": 1}, "on_each_pair's_order": {"agree": 0, "disagree": 0, "too_close_to_tell": 1}, "mean_difference": 0.505, "mean_absolute_difference_as_percent_of_the_mean_size": 107.4, "mean_absolute_difference_in_changes_between_members_as_percent_of_their_mean_size": null}}}, {"quantity": "the reaction energy, in eV", "methods_and_checks": [{"for": ["1, (*N)₂SiF₂, bond to *N (a back bond)"], "about": "Plane-wave PAW DFT on slabs in VASP 6.6.1, with no zero-point terms. A learned potential proposed the structures, r²SCAN+rVV10 converged them, and any other method is a single point on those. Where 17 saddles from the same search were set against experiments, mostly for small molecules on silicon and metals, r²SCAN+rVV10's energy from the gas was off by 0.38 eV on average (70% of their mean size), and too low in 16. Against seven measured activation energies of eliminations from silanes, halodisilanes and germanes in the gas, r²SCAN+rVV10 with zero-point terms was off by 0.18 eV on average (8%), and missed our mark on the changes between like reactions (0.28 eV off, or about 100% of their mean size). On those molecules ωB97M-V (7%) and CCSD(T) (5%) met our marks. The highest step of one atom's removal didn't predict the measured activation energies of eight whole etches of Si and SiO₂, and missed our mark. Three of those, all by halogens or their atoms, had a stage for which no path to a stable product was found, and the other five were off by 0.8 eV on average (about 80%). These checks, and any counts of repeated searches, are from calculations in our DFT code, another code. The quickest 26 of 28 steps that were searched afresh in both codes had the same sort of outcome, though in one a search found only a part of the path. Their r²SCAN+rVV10 barriers and other energies differed by a mean 0.018 eV (under 2%), and by at most 0.05 eV but for two reaction energies (0.13 and 0.28 eV), whose searches probably found different products. The other 2 weren't compared. RPBE has no dispersion term, so can put a state that dispersion binds, as it does a large adsorbed molecule, far too high. The methods' agreement is therefore also counted without it."}, {"for": ["2, (*N)SiF₃, bond to *N (a back bond)"], "about": "Plane-wave PAW DFT on slabs in VASP 6.6.1, with no zero-point terms. A learned potential proposed the structures, r²SCAN+rVV10 converged them, and any other method is a single point on those. Where 17 saddles from the same search were set against experiments, mostly for small molecules on silicon and metals, r²SCAN+rVV10's energy from the gas was off by 0.38 eV on average (70% of their mean size), and too low in 16. Against seven measured activation energies of eliminations from silanes, halodisilanes and germanes in the gas, r²SCAN+rVV10 with zero-point terms was off by 0.18 eV on average (8%), and missed our mark on the changes between like reactions (0.28 eV off, or about 100% of their mean size). On those molecules ωB97M-V (7%) and CCSD(T) (5%) met our marks. The highest step of one atom's removal didn't predict the measured activation energies of eight whole etches of Si and SiO₂, and missed our mark. Three of those, all by halogens or their atoms, had a stage for which no path to a stable product was found, and the other five were off by 0.8 eV on average (about 80%). These checks, and any counts of repeated searches, are from calculations in our DFT code, another code. The quickest 26 of 28 steps that were searched afresh in both codes had the same sort of outcome, though in one a search found only a part of the path. Their r²SCAN+rVV10 barriers and other energies differed by a mean 0.018 eV (under 2%), and by at most 0.05 eV but for two reaction energies (0.13 and 0.28 eV), whose searches probably found different products. The other 2 weren't compared. RPBE has no dispersion term, so can put a state that dispersion binds, as it does a large adsorbed molecule, far too high. The methods' agreement is therefore also counted without it. A value “on a cluster” is a hybrid's on the slab, corrected to the named method on a cluster that is cut from it, and so isn't independent of that hybrid's."}], "members": [{"member": "1, (*N)₂SiF₂, bond to *N (a back bond)", "note": "Its own record lists a doubt. It's to the lowest product found. The path's own is -0.19 eV in r²SCAN+rVV10. The lowest product also has Si85–N103 formed, which its energy includes.", "r²SCAN+rVV10": -0.95, "HSE06-D3(BJ)": -0.64, "rev-vdW-DF2": -0.72, "RPBE": 0.72}, {"member": "2, (*N)SiF₃, bond to *N (a back bond)", "note": "Its own record lists a doubt. Its path starts after some of the surface's atoms have changed their bonds, whose barrier wasn't calculated. It counts from a form of the surface 0.11 eV below the prepared one. It's to the lowest product found. The path's own is -1.09 eV in r²SCAN+rVV10.", "r²SCAN+rVV10": -1.16, "HSE06-D3(BJ)": -0.94, "rev-vdW-DF2": -1.11, "RPBE": -1.42}], "agreement": {"margin": 0.03, "all methods but RPBE": {"on_each_member's_sign": {"agree": 2, "disagree": 0}, "on_each_pair's_order": {"agree": 1, "disagree": 0}}, "all methods": {"on_each_member's_sign": {"agree": 1, "disagree": 1}, "on_each_pair's_order": {"agree": 1, "disagree": 0}}, "HSE06-D3(BJ) against r²SCAN+rVV10": {"on_each_member's_sign": {"agree": 2, "disagree": 0}, "on_each_pair's_order": {"agree": 1, "disagree": 0}, "mean_difference": 0.265, "mean_absolute_difference_as_percent_of_the_mean_size": 25.1, "mean_absolute_difference_in_changes_between_members_as_percent_of_their_mean_size": 42.9}, "rev-vdW-DF2 against r²SCAN+rVV10": {"on_each_member's_sign": {"agree": 2, "disagree": 0}, "on_each_pair's_order": {"agree": 1, "disagree": 0}, "mean_difference": 0.14, "mean_absolute_difference_as_percent_of_the_mean_size": 13.3, "mean_absolute_difference_in_changes_between_members_as_percent_of_their_mean_size": 85.7}, "RPBE against r²SCAN+rVV10": {"on_each_member's_sign": {"agree": 1, "disagree": 1}, "on_each_pair's_order": {"agree": 1, "disagree": 0}, "mean_difference": 0.705, "mean_absolute_difference_as_percent_of_the_mean_size": 91.5, "mean_absolute_difference_in_changes_between_members_as_percent_of_their_mean_size": 919.0}}}]}